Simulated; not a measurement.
{"step": "H in the O vacancy → the vacancy + H on a nearby anion, in a cell of charge +1", "site": "a vacancy of O", "place": "5.5 Å into the amorphous HfO₂ from interface 2, amorphous InGa₃Zn₂O₈ over amorphous HfO₂", "stack": "amorphous HfO₂ on amorphous InGa₃Zn₂O₈", "series": ["the reactions of one O vacancy (at O194, a vacancy of O) in a stack of amorphous HfO₂ on amorphous InGa₃Zn₂O₈, by the reagent", "the step H in the O vacancy → the vacancy + H on a nearby anion, in a cell of charge +1, at the O vacancy of amorphous HfO₂ in a stack of amorphous HfO₂ on amorphous InGa₃Zn₂O₈, by its depth at interface 2, amorphous InGa₃Zn₂O₈ over amorphous HfO₂", "H in the O vacancy → the vacancy + H on a nearby anion, in a cell of charge +1, at the vacancy that O194 leaves in a stack of amorphous HfO₂ on amorphous InGa₃Zn₂O₈, and in stacks made from the same glass, by the channel's share of In among In and Ga"], "model": "The clean cell has 260 atoms and is 11.0 × 11.0 Å in the plane. It repeats 14 Å of amorphous InGa₃Zn₂O₈ and 12 Å of amorphous HfO₂, with no vacuum. The periodic stack has 14 Å of amorphous InGa₃Zn₂O₈ and 12 Å of amorphous HfO₂, with two abrupt interfaces and no hydrogen. Both glasses were melted and quenched together, with walls to keep their cations from mixing, on the learned potential NEP89, and then annealed on the learned potential PET-MAD, while a restraint kept the layers from polarising along the normal. This one was chosen from 8 that r²SCAN relaxed, by their energies, gaps, built-in fields and odd coordinations. It was quenched as InGaZnO₄, and Ga then replaced half of the In, evenly in depth and on the sites with fewer neighbours. r²SCAN aged it by keeping whichever of 601 local disturbances lowered it, and relaxed its atoms and its period at a fixed area. The glass rearranged on that replacement, with atoms moving by up to 2.3 Å, so a site may have other neighbours than in the InGaZnO₄ stack. It is one model of many possible local structures.", "method": "Plane-wave PAW DFT in our DFT code, with waves that fade out about a cutoff of 510 eV and end at 561, the one k-point (¼, ¼, ¼) and 0.01 eV of Gaussian smearing. A model of springs sketched routes for this step, with its possible partners and the sides from which they meet. A learned potential followed those, and proposed 4 routes. The meta-GGA r²SCAN took a single point at each one's top, and relaxed the ends of the lowest 2, with all atoms free in a fixed lattice. It ran a climbing-image nudged elastic band of five inner images on 1 of them. The screened hybrid HSE06 then relaxed that route's ends and band again. The values in the double range-separated hybrid HISS are single points on HSE06's structures. A charge's periodic images are removed by this study's own solution of Komsa and Pasquarello's model for layered dielectrics. A band edge is the bulk's in the same functional, lined up by the potential in its layer. Every functional's start, top and end were solved with a search for lower electronic states. This is one step at one site of one model, and another mechanism can be lower. The energies have no vibrations, tunnelling or temperature.", "known_errors": "Against 10 measured activation energies of H₂'s reaction with dangling bonds and of the H's loss, with zero-point terms, HSE06 was 0.35 eV off on average (16% of their size). That missed our marks, but beat predicting no change between like cases. The others' mean misses were: HISS 0.36 eV (17%), r²SCAN 0.39 eV (18%). At the Si and Ge of a channel, its barriers counted from H₂ in the gas were on average 0.33 eV too low (21%), and its energies to free an H atom 0.48 eV too high (18%). Some of the measured barriers count from H₂ dissolved in the oxide, which could move that first error by 0.1 eV (6%) either way. Those are all in Si, SiGe, SiC or SiO₂, and no other material's, passivant's or step's energy was checked. In 162 cases drawn at random, a wider search from another seed found a top over 0.1 eV lower in r²SCAN for 11, by up to 1.05 eV (65% of its barrier). In 124 cases, VASP's r²SCAN barrier on the same structures differed by 0.01 eV on average (0.9%).", "notes": ["The two paths differ in whether Hf166–O221 changes, so some of the functionals' spread may come from that."], "conventions": "The reaction energy is the end's less the start's. Each is this route's own local minimum, with the reactants or the products side by side, and their lowest form can lie well under it. Atoms keep their numbers in the clean stack, but for added ones and the site's own H, which follow those, and z runs across the layers. Each near atom is given in one periodic image, so a bond may cross the cell's edge. An IAO charge is an atom's charge in our DFT code's intrinsic atomic orbitals. This thin cell's gap is wider than the bulk's, so it can hold a carrier on atoms that it would leave in a thick layer.", "bonds_in_HSE06": {"broken": ["Hf158–H261", "Hf163–H261", "Hf177–H261"], "formed": ["O219–H261"]}, "barrier_eV": {"HSE06": 2.21, "HISS": 2.37, "r²SCAN": 2.25}, "reverse_barrier_eV": {"HSE06": 0.25, "HISS": 0.36, "r²SCAN": 0.22}, "reaction_energy_eV": {"HSE06": 1.96, "HISS": 2.01, "r²SCAN": 2.03}, "agreement_of_the_functionals": {"spread_of_the_barrier": "0.16 eV, or 7% of HSE06's barrier", "all_give_the_reaction_energy_one_sign": true}, "paths": {"HSE06": {"distance_along_it_angstrom": [0.0, 0.51, 1.12, 1.71, 2.5, 3.26, 3.88], "uncorrected_energy_eV": [0.0, 0.1, 0.92, 2.21, 2.12, 2.01, 1.97], "lengths_angstrom": {"Hf158–H261": [2.0, 1.96, 1.98, 2.15, 2.45, 2.75, 2.93], "Hf163–H261": [2.21, 2.38, 2.73, 2.97, 3.54, 4.18, 4.48], "Hf166–H261": [2.98, 2.98, 2.73, 2.47, 2.51, 2.73, 2.78], "Hf177–H261": [1.97, 1.99, 2.27, 2.75, 3.17, 3.61, 3.88], "O219–H261": [2.35, 2.32, 1.85, 1.14, 0.99, 0.97, 0.97]}}, "r²SCAN": {"distance_along_it_angstrom": [0.0, 0.59, 1.23, 1.83, 2.48, 3.32, 3.96], "uncorrected_energy_eV": [0.0, 0.12, 1.09, 2.25, 2.21, 2.1, 2.03], "lengths_angstrom": {"Hf158–H261": [1.99, 1.96, 2.0, 2.18, 2.41, 2.76, 2.92], "Hf163–H261": [2.17, 2.32, 2.67, 2.94, 3.41, 4.14, 4.41], "Hf166–O221": [2.86, 2.62, 2.48, 2.37, 2.31, 2.33, 2.41], "Hf166–H261": [2.97, 2.96, 2.67, 2.44, 2.5, 2.75, 2.77], "Hf177–H261": [1.98, 2.0, 2.33, 2.8, 3.13, 3.62, 3.86], "O219–H261": [2.36, 2.34, 1.81, 1.12, 1.0, 0.97, 0.98]}}}, "hydrogen's_vibrations_in_r²SCAN": {"moving_atoms_with_all_others_held": ["H261"], "harmonic_modes_per_cm": {"start": [979, 1181, 1633], "top": [570, 1023, 1411], "end": [836, 868, 3331]}, "note": "The top's unstable mode needs atoms that are held here, so it isn't among these, and the top's zero-point term keeps a mode too many.", "zero_point_energy_to_add_eV": {"barrier": {"H": -0.049, "D": -0.035}, "reverse_barrier": {"H": -0.126, "D": -0.089}, "reaction_energy": {"H": 0.077, "D": 0.054}}}, "rates": {"about": "Estimates as (kT/h) exp(−barrier/kT), with any zero-point term above, and with no entropy or tunnelling. They are for atoms that already lie as at that end, so the supply of a reactant isn't in them. A barrier under 0.15 eV has none, nor has a path with no top between its ends, or an end that is held or that lies over a dip. The isotope ratio is from the harmonic partition functions of the modes above. An error of 0.1 eV is a factor of 18 at 125 °C, and of 6 at 400 °C.", "forward at 125 °C": {"log10_per_second": {"HSE06": -14.4, "HISS": -16.5, "r²SCAN": -14.9}, "spread_in_decades": 2.1, "rate_over_that_with_D_for_every_moving_H": 1.4}, "forward at 400 °C": {"log10_per_second": {"HSE06": -3.0, "HISS": -4.2, "r²SCAN": -3.3}, "spread_in_decades": 1.2, "rate_over_that_with_D_for_every_moving_H": 1.1}, "reverse at 125 °C": {"log10_per_second": {"HISS": 10.0}, "rate_over_that_with_D_for_every_moving_H": 2.8}, "reverse at 400 °C": {"log10_per_second": {"HISS": 11.4}, "rate_over_that_with_D_for_every_moving_H": 1.7}}, "electrons_in_HSE06": {"gap of amorphous InGa₃Zn₂O₈, eV": 2.86, "start": {"iao_charges": {"H261": -0.27, "Hf158": 1.5, "Hf177": 1.43, "Hf163": 1.49, "Hf166": 1.55, "O219": -0.78}, "localised orbitals over the valence edge of amorphous InGa₃Zn₂O₈": [{"eV": 5.34, "spin": "both", "filling": 0.0, "largest_shares": {"Hf158": 0.14, "H261": 0.09, "Hf177": 0.07, "Hf163": 0.04}}]}, "top": {"iao_charges": {"H261": 0.16, "Hf158": 1.26, "Hf177": 1.32, "Hf163": 1.4, "Hf166": 1.54, "O219": -0.78}, "localised orbitals over the valence edge of amorphous InGa₃Zn₂O₈": [{"eV": 2.21, "spin": "both", "filling": 1.0, "largest_shares": {"H261": 0.28, "Hf158": 0.15, "Hf177": 0.14, "O219": 0.1}}, {"eV": 5.25, "spin": "both", "filling": 0.0, "largest_shares": {"Hf158": 0.14, "Hf177": 0.12, "Hf163": 0.09, "H261": 0.07}}]}, "end": {"iao_charges": {"H261": 0.38, "Hf158": 1.24, "Hf177": 1.27, "Hf163": 1.34, "Hf166": 1.54, "O219": -0.77}, "localised orbitals over the valence edge of amorphous InGa₃Zn₂O₈": [{"eV": 2.84, "spin": "both", "filling": 1.0, "largest_shares": {"Hf158": 0.27, "Hf177": 0.24, "Hf163": 0.14}}, {"eV": 5.41, "spin": "both", "filling": 0.0, "largest_shares": {"Hf158": 0.23, "Hf177": 0.15, "Hf163": 0.08, "O241": 0.05}}]}}, "ends_in_HSE06": {"start": [{"atom": "H261", "bonds_angstrom": {"Hf177": 1.97, "Hf158": 1.999, "Hf163": 2.211}, "bond_angles_degrees": [104.0, 110.9, 113.2]}, {"atom": "Hf158", "bonds_angstrom": {"O258": 1.97, "H261": 1.999, "O223": 2.006, "O226": 2.011, "O100": 2.186, "O219": 2.367}}, {"atom": "Hf177", "bonds_angstrom": {"H261": 1.97, "O255": 1.975, "O252": 2.031, "O241": 2.034, "O87": 2.047, "O232": 2.276}}, {"atom": "Hf163", "bonds_angstrom": {"O202": 2.019, "O97": 2.056, "O88": 2.082, "O252": 2.089, "O127": 2.201, "H261": 2.211, "O223": 2.235, "O232": 2.825}}, {"atom": "Hf166", "bonds_angstrom": {"O92": 1.998, "O126": 2.001, "O202": 2.035, "O219": 2.047, "O247": 2.149, "O221": 2.778}}, {"atom": "O219", "bonds_angstrom": {"Hf145": 2.022, "Hf166": 2.047, "Hf158": 2.367}, "bond_angles_degrees": [98.0, 110.0, 132.2]}], "end": [{"atom": "H261", "bonds_angstrom": {"O219": 0.975}}, {"atom": "Hf158", "bonds_angstrom": {"O226": 1.969, "O223": 1.974, "O258": 2.052, "O100": 2.218, "O219": 2.798, "O241": 2.826}}, {"atom": "Hf177", "bonds_angstrom": {"O87": 2.022, "O252": 2.033, "O241": 2.036, "O255": 2.056, "O232": 2.397}}, {"atom": "Hf163", "bonds_angstrom": {"O202": 2.026, "O252": 2.067, "O97": 2.1, "O88": 2.129, "O223": 2.209, "O127": 2.243, "O232": 2.778}}, {"atom": "Hf166", "bonds_angstrom": {"O92": 1.97, "O126": 1.996, "O202": 2.001, "O219": 2.173, "O247": 2.196, "O221": 2.363}}, {"atom": "O219", "bonds_angstrom": {"H261": 0.975, "Hf166": 2.173, "Hf145": 2.181, "Hf158": 2.798}, "bond_angles_degrees": [88.1, 91.3, 109.3, 118.7, 120.1, 124.2]}]}, "near_atoms_in_HSE06_angstrom": {"start": {"H261": [0.49, -0.18, -1.1], "O219": [-0.23, 0.6, 1.0], "Hf158": [1.95, 0.08, 0.24], "Hf166": [-1.94, 1.14, 0.01], "O202": [-0.71, 2.24, -1.17], "Hf177": [0.7, -1.82, -2.17], "O87": [-1.0, -2.3, -1.13], "O223": [2.06, 1.64, -1.02], "O100": [1.86, -1.29, 1.93], "Hf163": [0.48, 1.45, -2.59], "O92": [-2.57, -0.08, -1.44], "O258": [2.2, 1.24, 1.81], "Hf145": [0.27, 2.03, 2.34], "O252": [-0.01, -0.4, -3.44], "O106": [-0.84, -2.5, 2.2], "O247": [-3.21, -0.05, 1.28], "O241": [2.28, -2.49, -1.08], "O184": [-0.47, 3.43, 1.11], "O232": [2.5, -0.53, -2.71], "O204": [-1.54, 1.65, 3.23], "O126": [-2.97, 2.73, 0.65], "Hf162": [-2.69, -0.06, 3.26], "O221": [-3.47, 2.5, -1.86]}, "top, those over 0.1 Å from the start": {"H261": [0.0, 0.0, 0.0], "O219": [-0.43, 0.54, 0.91], "Hf158": [2.15, 0.03, 0.12], "Hf166": [-2.12, 1.25, -0.15], "Hf177": [0.66, -1.75, -2.03], "O258": [2.11, 1.2, 1.76], "O126": [-3.04, 2.78, 0.7], "O221": [-3.34, 2.41, -1.81]}, "end, those over 0.1 Å from the start": {"H261": [-0.53, -0.47, 1.41], "O219": [-0.51, 0.46, 1.14], "Hf158": [2.05, 0.03, 0.1], "Hf166": [-2.1, 1.2, -0.15], "O202": [-0.62, 2.18, -1.09], "Hf177": [0.65, -1.77, -2.05], "Hf163": [0.55, 1.37, -2.53], "O258": [1.98, 1.22, 1.77], "O106": [-0.86, -2.39, 2.15], "O204": [-1.58, 1.66, 3.33], "O221": [-3.32, 2.37, -1.8]}}, "run_times": ["r²SCAN relaxation in our DFT code (260 atoms): 227 s on 16 vCPUs (AMD EPYC).", "r²SCAN single point with a search for lower states in our DFT code, 4 runs (260 atoms): 201 to 1,081 s each on 32 vCPUs (AMD EPYC, Intel Xeon).", "sketches of the reaction's routes from a model of springs: 5 s on 2 vCPUs (AMD EPYC).", "searches for saddles and their ends with a learned potential, and not DFT (260 atoms): 23 s on one shared H100.", "r²SCAN single point in our DFT code, 4 runs (260 atoms): 70 to 129 s each on 16 vCPUs (AMD EPYC).", "r²SCAN relaxation of a reaction's end in our DFT code, 4 runs (260 atoms): 202 to 261 s each on 16 vCPUs (AMD EPYC, Intel Xeon).", "r²SCAN elastic band in our DFT code (260 atoms): 641 s on 32 vCPUs (AMD EPYC).", "HSE06 relaxation in our DFT code (260 atoms): 405 s on 32 vCPUs (AMD EPYC).", "HSE06 single point with a search for lower states in our DFT code (260 atoms): 1,134 s on 32 vCPUs (AMD EPYC).", "HSE06 relaxation of a reaction's end in our DFT code, 2 runs (260 atoms): 22 to 29 s each on one H200.", "HSE06 elastic band in our DFT code (260 atoms): 141 s on one H200.", "HSE06 single point with a search for lower states in our DFT code, 3 runs (260 atoms): 58 to 77 s each on one H200.", "HISS single point with a search for lower states in our DFT code, 3 runs (260 atoms): 90 to 98 s each on one H200.", "HISS single point with a search for lower states in our DFT code (260 atoms): 1,857 s on 32 vCPUs (Intel Xeon).", "r²SCAN displacements of hydrogen in our DFT code, 3 runs (260 atoms): 255 to 356 s each on 16 vCPUs (AMD EPYC)."]}